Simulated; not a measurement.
{"material": "monolayer GeS on Cu(100)", "family": "contacts to monolayer semiconductors", "design": {"channel": "GeS", "contact": "Cu", "face": "(100)"}, "system": "monolayer GeS on Cu(100)", "channel": "GeS", "contact": "Cu", "contact_structure": "fcc", "contact_face": "(100)", "method": "One unstrained sheet on a slab of the contact, relaxed in r²SCAN+rVV10 by our DFT code, with 0.1 eV of Gaussian smearing, from a structure that the learned potential PET-MAD had chosen and relaxed. The free sheet's HSE06 band edges, with spin–orbit shifts from r²SCAN in VASP, are placed by the electrostatic potential at the sheet's innermost atoms. The values are the cells' weighted mean.", "check_against_measurements": {"summary": "Against published spectra of 18 monolayers on clean conductors (such as those of Bruix et al.), hole barriers were 0.20 eV off (root mean square, and 0.64 at worst), and the change from one channel to another 0.13 eV off, while three monolayer transistors' electron barriers (Xing et al. and Liu et al.) were 0.16 to 0.63 eV under the calculated ones. The change from one contact to another is much less sure: in those spectra it was 0.23 eV off, no better than predicting no change (0.20), and in devices, mostly of thicker flakes that were calculated as one sheet, it was 0.34 eV off against 0.42, a gain that rests on one laboratory's series, with only 5 of 14 large calculated changes measured at half their size or more. One more measured contact gave no result, as its relaxation didn't settle. A later comparison, with one spectrum each of MoSSe, WSSe, PtTe₂, phosphorene, arsenene and PbI₂ (such as that of Sakano et al.), was worse: their hole barriers were 0.38 eV off (0.73 for phosphorene), and a change of channel 0.41 eV, against 0.73 for predicting none. Beyond those, only the dichalcogenides of Mo and W, PtSe₂, InSe and GaSe were compared. The other properties, the metallic compounds and most of the other contacts weren't.", "properties": {"electron barrier": {"bar": "missed, with an error of 0.23 eV in a change of contact in spectra, against 0.20 for predicting no change, though it met the bar in devices and, over all the spectra, for a change of channel", "least_change_taken_as_resolved": "0.45 eV"}, "hole barrier": {"bar": "missed, with an error of 0.23 eV in a change of contact in spectra, against 0.20 for predicting no change, though it met the bar in devices and, over all the spectra, for a change of channel", "least_change_taken_as_resolved": "0.45 eV"}}, "failed": {"a barrier's change between two contacts, against spectra": "an error in a change of 0.23 eV, against a bar of 0.40 and 0.20 for predicting no change, though it beat that against devices"}}, "limits": "This is an ideal, clean and static contact to an undoped sheet, unlike a metal that is evaporated straight onto one. The free sheet's edges are moved rigidly, which leaves out the contact's screening of the gap and the mixing of their states. Barriers read from transistors can be far lower. Only pure Fe, Co and Ni have spin, and no charge density wave is looked for, though a contact's free top layer can relax into one. The sheet can shift one thin slab's work function by up to about 0.3 eV.", "caution": "Some of these results are doubtful; see the notes after them.", "definitions": "The electron barrier is the sheet's conduction edge less the Fermi level, and the hole barrier the Fermi level less its valence edge. The spacing is between the two facing planes of atoms. The work of separation parts the two without letting either relax.", "free_sheet": {"structure": "puckered", "lattice_A": [3.532, 4.607], "ionisation_energy_eV": 5.555, "electron_affinity_eV": 3.155}, "values": {"electron_barrier_eV": 0.879, "hole_barrier_eV": 1.521, "work_function_of_slab_underside_eV": 4.661, "vacuum_level_change_on_adding_sheet_eV": -0.38, "rigid_work_of_separation_J_per_m2": 1.24, "spacing_between_outer_planes_A": 2.214}, "cells": [{"contact_thickness": "5 planes", "contact_strains": [-0.008, -0.0297], "area_A2": 48.82, "weight": 0.5, "values": {"electron_barrier_eV": 0.87, "hole_barrier_eV": 1.529, "work_function_of_slab_underside_eV": 4.653, "vacuum_level_change_on_adding_sheet_eV": -0.38, "rigid_work_of_separation_J_per_m2": 1.25, "spacing_between_outer_planes_A": 2.207}, "largest_force_eV_per_A": 0.036, "structure_from_learned_potential": {"cell_A": [[3.532, 0.0, 0.0], [0.0, 13.82, 0.0], [0.0, 0.0, 26.217]], "symbols": ["Ge", "Ge", "S", "S", "Ge", "Ge", "S", "S", "Ge", "Ge", "S", "S", "Cu", "Cu", "Cu", "Cu", "Cu", "Cu", "Cu", "Cu", "Cu", "Cu", "Cu", "Cu", "Cu", "Cu", "Cu", "Cu", "Cu", "Cu", "Cu", "Cu", "Cu", "Cu", "Cu", "Cu", "Cu", "Cu", "Cu", "Cu", "Cu", "Cu", "Cu", "Cu", "Cu", "Cu", "Cu", "Cu", "Cu", "Cu", "Cu", "Cu"], "positions_A": [[2.658, 12.862, 16.395], [4.338, 15.331, 19.024], [2.569, 13.761, 18.69], [4.305, 16.067, 16.665], [2.448, 17.722, 16.394], [4.212, 19.921, 19.169], [2.463, 18.351, 18.803], [4.191, 20.631, 16.803], [2.442, 22.234, 16.507], [4.281, 24.508, 19.217], [2.507, 22.928, 18.898], [4.356, 25.09, 16.822], [1.698, 1.722, 14.344], [-0.057, 0.0, 14.287], [1.796, 5.166, 14.317], [-0.017, 3.46, 14.21], [1.822, 8.658, 14.229], [0.054, 6.903, 14.316], [1.753, 12.095, 14.21], [0.032, 10.365, 14.367], [0.0, 1.728, 12.471], [1.766, 0.0, 12.471], [0.0, 5.182, 12.471], [1.766, 3.455, 12.471], [0.0, 8.638, 12.471], [1.766, 6.91, 12.471], [0.0, 12.093, 12.471], [1.766, 10.365, 12.471], [1.766, 1.728, 10.63], [0.0, 0.0, 10.63], [1.766, 5.182, 10.63], [0.0, 3.455, 10.63], [1.766, 8.638, 10.63], [0.0, 6.91, 10.63], [1.766, 12.093, 10.63], [0.0, 10.365, 10.63], [0.0, 1.728, 8.784], [1.766, 0.0, 8.784], [0.0, 5.182, 8.784], [1.766, 3.455, 8.784], [0.0, 8.638, 8.784], [1.766, 6.91, 8.784], [0.0, 12.093, 8.784], [1.766, 10.365, 8.784], [1.766, 1.728, 7.0], [0.0, 0.0, 7.0], [1.766, 5.182, 7.0], [0.0, 3.455, 7.0], [1.766, 8.638, 7.0], [0.0, 6.91, 7.0], [1.766, 12.093, 7.0], [0.0, 10.365, 7.0]]}, "structure_after_dft": {"cell_A": [[3.532, 0.0, 0.0], [0.0, 13.82, 0.0], [0.0, 0.0, 26.217]], "symbols": ["Ge", "Ge", "S", "S", "Ge", "Ge", "S", "S", "Ge", "Ge", "S", "S", "Cu", "Cu", "Cu", "Cu", "Cu", "Cu", "Cu", "Cu", "Cu", "Cu", "Cu", "Cu", "Cu", "Cu", "Cu", "Cu", "Cu", "Cu", "Cu", "Cu", "Cu", "Cu", "Cu", "Cu", "Cu", "Cu", "Cu", "Cu", "Cu", "Cu", "Cu", "Cu", "Cu", "Cu", "Cu", "Cu", "Cu", "Cu", "Cu", "Cu"], "positions_A": [[2.578, 12.856, 16.377], [4.191, 15.448, 18.883], [2.422, 13.866, 18.584], [4.207, 16.241, 16.512], [2.331, 17.954, 16.463], [4.075, 19.934, 19.32], [2.319, 18.367, 19.015], [4.024, 20.602, 16.872], [2.274, 22.209, 16.596], [4.115, 24.506, 19.262], [2.339, 22.921, 19.009], [4.23, 25.065, 16.858], [1.706, 1.713, 14.316], [-0.047, -0.012, 14.286], [1.794, 5.173, 14.25], [-0.017, 3.45, 14.238], [1.81, 8.65, 14.236], [0.053, 6.91, 14.32], [1.749, 12.098, 14.202], [0.019, 10.382, 14.324], [0.0, 1.728, 12.457], [1.766, 0.0, 12.457], [0.0, 5.182, 12.457], [1.766, 3.455, 12.457], [0.0, 8.638, 12.457], [1.766, 6.91, 12.457], [0.0, 12.093, 12.457], [1.766, 10.365, 12.457], [1.766, 1.728, 10.622], [0.0, 0.0, 10.622], [1.766, 5.182, 10.622], [0.0, 3.455, 10.622], [1.766, 8.638, 10.622], [0.0, 6.91, 10.622], [1.766, 12.093, 10.622], [0.0, 10.365, 10.622], [0.0, 1.728, 8.788], [1.766, 0.0, 8.788], [0.0, 5.182, 8.788], [1.766, 3.455, 8.788], [0.0, 8.638, 8.788], [1.766, 6.91, 8.788], [0.0, 12.093, 8.788], [1.766, 10.365, 8.788], [1.766, 1.728, 7.005], [0.0, 0.0, 7.005], [1.766, 5.182, 7.005], [0.0, 3.455, 7.005], [1.766, 8.638, 7.005], [0.0, 6.91, 7.005], [1.766, 12.093, 7.005], [0.0, 10.365, 7.005]]}}, {"contact_thickness": "6 planes", "contact_strains": [-0.008, -0.0297], "area_A2": 48.82, "weight": 0.5, "values": {"electron_barrier_eV": 0.888, "hole_barrier_eV": 1.512, "work_function_of_slab_underside_eV": 4.67, "vacuum_level_change_on_adding_sheet_eV": -0.381, "rigid_work_of_separation_J_per_m2": 1.23, "spacing_between_outer_planes_A": 2.22}, "largest_force_eV_per_A": 0.029, "structure_from_learned_potential": {"cell_A": [[3.532, 0.0, 0.0], [0.0, 13.82, 0.0], [0.0, 0.0, 28.05]], "symbols": ["Ge", "Ge", "S", "S", "Ge", "Ge", "S", "S", "Ge", "Ge", "S", "S", "Cu", "Cu", "Cu", "Cu", "Cu", "Cu", "Cu", "Cu", "Cu", "Cu", "Cu", "Cu", "Cu", "Cu", "Cu", "Cu", "Cu", "Cu", "Cu", "Cu", "Cu", "Cu", "Cu", "Cu", "Cu", "Cu", "Cu", "Cu", "Cu", "Cu", "Cu", "Cu", "Cu", "Cu", "Cu", "Cu", "Cu", "Cu", "Cu", "Cu", "Cu", "Cu", "Cu", "Cu", "Cu", "Cu", "Cu", "Cu"], "positions_A": [[2.438, 0.515, 18.234], [4.22, 2.701, 21.021], [2.469, 1.132, 20.651], [4.208, 3.412, 18.655], [2.466, 5.013, 18.348], [4.318, 7.313, 21.05], [2.541, 5.732, 20.733], [4.378, 7.893, 18.656], [2.668, 9.485, 18.237], [4.326, 11.956, 20.864], [2.561, 10.385, 20.534], [4.295, 12.679, 18.498], [1.802, 1.718, 16.146], [-0.012, 0.005, 16.055], [1.819, 5.204, 16.067], [0.056, 3.452, 16.159], [1.748, 8.637, 16.058], [0.024, 6.909, 16.202], [1.701, 12.089, 16.189], [-0.058, 10.367, 16.117], [0.0, 1.728, 14.31], [1.766, 0.0, 14.31], [0.0, 5.182, 14.31], [1.766, 3.455, 14.31], [0.0, 8.638, 14.31], [1.766, 6.91, 14.31], [0.0, 12.093, 14.31], [1.766, 10.365, 14.31], [1.766, 1.728, 12.469], [0.0, 0.0, 12.469], [1.766, 5.182, 12.469], [0.0, 3.455, 12.469], [1.766, 8.638, 12.469], [0.0, 6.91, 12.469], [1.766, 12.093, 12.469], [0.0, 10.365, 12.469], [0.0, 1.728, 10.63], [1.766, 0.0, 10.63], [0.0, 5.182, 10.63], [1.766, 3.455, 10.63], [0.0, 8.638, 10.63], [1.766, 6.91, 10.63], [0.0, 12.093, 10.63], [1.766, 10.365, 10.63], [1.766, 1.728, 8.786], [0.0, 0.0, 8.786], [1.766, 5.182, 8.786], [0.0, 3.455, 8.786], [1.766, 8.638, 8.786], [0.0, 6.91, 8.786], [1.766, 12.093, 8.786], [0.0, 10.365, 8.786], [0.0, 1.728, 7.0], [1.766, 0.0, 7.0], [0.0, 5.182, 7.0], [1.766, 3.455, 7.0], [0.0, 8.638, 7.0], [1.766, 6.91, 7.0], [0.0, 12.093, 7.0], [1.766, 10.365, 7.0]]}, "structure_after_dft": {"cell_A": [[3.532, 0.0, 0.0], [0.0, 13.82, 0.0], [0.0, 0.0, 28.05]], "symbols": ["Ge", "Ge", "S", "S", "Ge", "Ge", "S", "S", "Ge", "Ge", "S", "S", "Cu", "Cu", "Cu", "Cu", "Cu", "Cu", "Cu", "Cu", "Cu", "Cu", "Cu", "Cu", "Cu", "Cu", "Cu", "Cu", "Cu", "Cu", "Cu", "Cu", "Cu", "Cu", "Cu", "Cu", "Cu", "Cu", "Cu", "Cu", "Cu", "Cu", "Cu", "Cu", "Cu", "Cu", "Cu", "Cu", "Cu", "Cu", "Cu", "Cu", "Cu", "Cu", "Cu", "Cu", "Cu", "Cu", "Cu", "Cu"], "positions_A": [[2.338, 0.703, 18.309], [4.072, 2.68, 21.183], [2.318, 1.116, 20.878], [4.025, 3.344, 18.745], [2.273, 4.939, 18.44], [4.142, 7.264, 21.134], [2.365, 5.685, 20.856], [4.251, 7.818, 18.735], [2.568, 9.393, 18.228], [4.181, 12.03, 20.727], [2.414, 10.452, 20.426], [4.19, 12.824, 18.363], [1.795, 1.725, 16.091], [-0.014, -0.0, 16.071], [1.809, 5.198, 16.079], [0.052, 3.462, 16.151], [1.754, 8.638, 16.038], [0.018, 6.924, 16.149], [1.708, 12.079, 16.148], [-0.05, 10.35, 16.119], [0.0, 1.728, 14.294], [1.766, 0.0, 14.294], [0.0, 5.182, 14.294], [1.766, 3.455, 14.294], [0.0, 8.638, 14.294], [1.766, 6.91, 14.294], [0.0, 12.093, 14.294], [1.766, 10.365, 14.294], [1.766, 1.728, 12.456], [0.0, 0.0, 12.456], [1.766, 5.182, 12.456], [0.0, 3.455, 12.456], [1.766, 8.638, 12.456], [0.0, 6.91, 12.456], [1.766, 12.093, 12.456], [0.0, 10.365, 12.456], [0.0, 1.728, 10.624], [1.766, 0.0, 10.624], [0.0, 5.182, 10.624], [1.766, 3.455, 10.624], [0.0, 8.638, 10.624], [1.766, 6.91, 10.624], [0.0, 12.093, 10.624], [1.766, 10.365, 10.624], [1.766, 1.728, 8.788], [0.0, 0.0, 8.788], [1.766, 5.182, 8.788], [0.0, 3.455, 8.788], [1.766, 8.638, 8.788], [0.0, 6.91, 8.788], [1.766, 12.093, 8.788], [0.0, 10.365, 8.788], [0.0, 1.728, 7.007], [1.766, 0.0, 7.007], [0.0, 5.182, 7.007], [1.766, 3.455, 7.007], [0.0, 8.638, 7.007], [1.766, 6.91, 7.007], [0.0, 12.093, 7.007], [1.766, 10.365, 7.007]]}}], "notes_on_the_results": {"notes": ["the sheet is chemically bound, by over 1 J/m², so mixed states may lie in its gap, and the barriers only say where the free sheet's edges would lie"]}, "run_times": ["starting structure from the learned potential PET-MAD, 2 runs (52 to 60 atoms): 38 s each on 16 vCPUs (AMD EPYC).", "r²SCAN+rVV10 relaxation in our DFT code, 2 runs (52 to 60 atoms): 696 to 917 s each on 16 vCPUs (AMD EPYC).", "r²SCAN+rVV10 single point in our DFT code, 2 runs (52 to 60 atoms): 192 to 338 s each on 16 vCPUs (AMD EPYC, Intel Xeon).", "r²SCAN+rVV10 single points on the whole and its two parts in our DFT code, 2 runs (52 to 60 atoms): 93 to 159 s each on 16 vCPUs (AMD EPYC)."]}